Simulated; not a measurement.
{"formula": "KCeAgSe3", "space_group": "P2_1/m", "property": "orbital make-up of the electronic states", "method": {"name": "r²SCAN+rVV10, with Löwdin's projections of the states", "program": "our DFT code", "known_error": "In our tests on 61 crystals, our DFT code and VASP agreed within 0.05 eV on a centre and 1 point on a share nine times in ten, but another choice of orbitals often changes a share by 10 to 60% of itself, and typically moves a centre by 0.1 eV, or by 0.3 for an early metal's d and 0.7 for a metal's p."}, "notes": ["Our DFT code projects the states on free atoms' orbitals, made orthogonal by Löwdin's method, and our own script averages over energy, so counts and shares are approximate.", "A shell's centre is the mean energy of the middle 80% of its filled states, over all its element's atoms, and its marks are the means around their 10% and 90% points. Its count includes its share of the bonds, so a formally empty shell has one too.", "Energies are from the valence-band top, and states are counted down to −12 eV, or −17 for K 3p, Ce 5d and Se 4p. A shell may have gaps between its marks, so its centre is a mean and needn't be a level. Weight in a distant band can pull a mark far out, and the centre too.", "The shares of the highest filled and the lowest empty state are means over any states that are degenerate with them. Those within 0.3 eV can differ, since a flatter band nearby can outweigh that state.", "The rest of the states lies in shells that aren't named, such as most elements' outer s, or in no orbital, as between the atoms. Most metals' empty p shells aren't projected on, so their neighbours' counts and shares take in part of that weight.", "The d shell of Ce is wide enough to take in part of the neighbours' states, so its weight in the filled states can be too high.", "These states are calculated without spin–orbit coupling, which would split Ce 4f and Se 4p.", "The remaining notes are on the crystal's structure and ground state.", "r²SCAN leaves the 4f electron of trivalent Ce at the Fermi level, which can make an insulator a metal. A partly filled 4f shell has several states in r²SCAN, and a calculation can end in one that is up to 0.1 eV per atom above the lowest.", "r²SCAN+rVV10 puts Cu's and Ag's filled d levels too high, so such a compound's gap is typically 0.6 to 1.1 eV too narrow, and can close."], "caution": "The crystal's structure or ground state is in some doubt; see the notes after the results.", "structure": {"cell": {"a": 8.706, "b": 4.261, "c": 9.549, "beta": 105.8}, "sites": [["K", "2e", 0.2104, 0.25, 0.2531], ["Ag", "2e", 0.081, 0.25, 0.5907], ["Ce", "2e", 0.6847, 0.25, 0.1602], ["Se", "2e", 0.1084, 0.25, 0.8723], ["Se", "2e", 0.5434, 0.25, 0.8472], ["Se", "2e", 0.7554, 0.25, 0.4638]], "relaxed_in": "r²SCAN+rVV10", "starting_structure": "a calculated one from the Alexandria database"}, "values": {"filled_shells": {"K 3p": {"electrons_per_atom": 6.0, "centre_eV": -13.68, "lower_mark_eV": -13.8, "upper_mark_eV": -13.5}, "Ag 4d": {"electrons_per_atom": 9.8, "centre_eV": -3.91, "lower_mark_eV": -4.7, "upper_mark_eV": -1.9}, "Ce 5d": {"electrons_per_atom": 2.2, "centre_eV": null, "lower_mark_eV": null, "upper_mark_eV": -1.4}, "Ce 4f": {"electrons_per_atom": 1.0, "centre_eV": -1.21, "lower_mark_eV": -2.2, "upper_mark_eV": -0.6}, "Se 4p": {"electrons_per_atom": 4.6, "centre_eV": -2.12, "lower_mark_eV": -3.9, "upper_mark_eV": -0.9}}, "shares_within_0.3_eV_of_the_valence_band_top_percent": {"Se 4p": 63, "Ag 4d": 20, "Ce 4f": 11, "Ce 5d": 4, "the rest": 2}, "shares_within_0.3_eV_of_the_conduction_band_bottom_percent": {"Ce 4f": 96, "Se 4p": 2, "Ce 5d": 1, "the rest": 1}, "shares_of_the_highest_filled_state_percent": {"Se 4p": 61, "Ag 4d": 19, "Ce 4f": 14, "Ce 5d": 4, "the rest": 1}, "shares_of_the_lowest_empty_state_percent": {"Ce 4f": 99}}, "ground_state": {"method": "r²SCAN+rVV10", "program": "our DFT code", "energy_above_hull_meV_per_atom": 22, "magnetic_order": "none"}, "notes_on_the_results": {"notes": ["Part of Ce 5d lies far down, among the s bands, which pull its lower mark down to −11.3 eV, and can pull its centre too, which comes out at −3.40 eV, so neither is given as a value.", "The highest energy at which K 3p holds most of the states is −13.55 eV, and the next band begins 0.65 eV above that.", "The remaining notes are on the crystal's structure and ground state.", "Its Ce comes out tetravalent, with no moment, which is doubtful in a compound without N, O, F or Cl: in our tests Ce was trivalent in all 30 such compounds that had a gap and a measured structure, though most of their formulas ask for that. So the real crystal, if it exists, may have moments on Ce, and then a narrower gap or none, whatever the method's usual error."]}, "run_times": {"this_property": ["Our DFT code, r²SCAN+rVV10 single point with density of states (12 atoms, 112 k-points, 546-point k-mesh for the density of states): 47 s on 16 vCPUs (Intel Xeon)."]}}